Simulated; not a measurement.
{"material": "amorphous Sr₀.₉Si₀.₁O₀.₉₄N₀.₁ on monolayer WS₂", "family": "amorphous insulators on monolayer channels", "design": {"channel": "WS2", "host": "Sr", "guest": "Si", "share": 0.1, "nitrogen": 0.1}, "what": "one periodic stack of amorphous Sr₀.₉Si₀.₁O₀.₉₄N₀.₁ and monolayer WS₂, with two interfaces", "formula": "Sr49W12H8N6O56S24Si6", "method": "A stack is periodic, with one perfect trigonal prismatic sheet of 12 formula units between the two faces of a film of the insulator. The film was melted and quenched alone by the learned potential PET-MAD, with every mass set to 25 u, and four hydrogens on each face, which extra anions balance (two H₂O in an oxide). Restraints kept it within 21 Å, the anions apart, and each hydrogen on an anion near its face. That potential, with D3's dispersion, laid the sheet on the film and set the stack's height. Then r²SCAN+rVV10 relaxed its atoms for up to about eight steps at Γ, and r²SCAN at one other k-point lined up the sheet and the film's middle by the potentials at their atoms. The insulator's edges are medians over 5 cells of the glass alone, which PET-MAD quenched and r²SCAN relaxed. They are from PBE0 with 1/ε∞ of exact exchange, in one snapshot of PET-MAD's zero-point and 300 K vibrations. The sheet is cut from the 2H crystal, as r²SCAN+rVV10 relaxes that. Its edges are the free sheet's in HSE06, each moved as spin–orbit coupling moves r²SCAN's. The code is our DFT code, but for the crystal, the spin–orbit shifts and the glass's ε∞, which are VASP's.", "check_against_measurements": {"summary": "This method failed its check, against 20 barriers for holes by photoemission on MoS₂ and WS₂ of one or more layers. A change of insulator was 1.31 eV off (root mean square), where 0.5 was allowed and predicting no change gives 1.28. The values were 1.0 eV off, and the worst, one each of TiO₂ and ZnO, 2.5 eV. Three changes of channel on silica were 0.95 eV off, against 0.57. Six conduction edges by internal photoemission were from 0.4 eV too low to 1.4 eV too high. These figures are from before hydrogen was tethered to the anions in the melt. The channel's gap, which the barrier for electrons subtracts, is unchecked, as are the density, the permittivity and the bonds.", "properties": {}}, "caveats": ["The barriers rest on the dipoles of the film's faces, which the potential and the assumed amount of hydrogen set, and the standard errors leave that out. The potential feels no long-range field, and nothing keeps a film unpolarised. So a stack's barriers are for the film's middle, between faces whose own can differ by 2 eV. An insulator that is grown on a sheet may meet it quite differently, and its screening of the sheet's gap isn't included.", "A stack has a gap if r²SCAN gives it over 0.3 eV at its one k-point. The others are averaged in, and the mean is unsound if they are the majority.", "By our own rule, a cell is partly crystallised if its cations' strongest Bragg peak is over half a perfect crystal's. Glassy ones have 0.15 to 0.4 of it, and some lie between.", "The hybrid's gaps of these glasses can miss those of real films by about 2 eV either way. Silica's is 9.9 eV against a measured 8.9 (Afanas'ev and Stesmans, 2000).", "The quick quench leaves defects in some films, such as molecules of water, or silicon with under four anions."], "this_stack": {"electron_barrier_ev": null, "hole_barrier_ev": null, "r2scan_gap_at_one_k_point_ev": 0.005}, "mean_of_all_stacks": {"electron_barrier_ev": null, "hole_barrier_ev": null, "percent_with_a_gap": 12.5}, "partly_crystallised": false, "strongest_bragg_peak_of_the_cations": 0.393, "closest_pair_across_without_hydrogen": {"atoms": "S–Sr", "angstrom": 2.93}, "hydrogens_on_no_anion": 0, "oxygens_with_two_or_more_hydrogens": 0, "silicons_with_under_four_anions": 0, "quench_ps": 15.0, "structure_from_learned_potential": {"lattice_angstrom": [[10.97, 0.0, 0.0], [-5.485, 9.5, 0.0], [0.0, 0.0, 27.339]], "sites_fractional": [["W", 0.1735, 0.6596, 0.0437], ["S", 0.8412, 0.328, 0.987], ["S", 0.8395, 0.3265, 0.1019], ["W", 0.3408, 0.994, 0.0427], ["S", 0.006, 0.6614, 0.9883], ["S", 0.0083, 0.6612, 0.1016], ["W", 0.1732, 0.16, 0.0435], ["S", 0.8406, 0.8265, 0.9869], ["S", 0.84, 0.8265, 0.1016], ["W", 0.3406, 0.4934, 0.0431], ["S", 0.0065, 0.1602, 0.9868], ["S", 0.0077, 0.1601, 0.1015], ["W", 0.5085, 0.8257, 0.0431], ["S", 0.1724, 0.4922, 0.9866], ["S", 0.1731, 0.4934, 0.1001], ["W", 0.5078, 0.3281, 0.0432], ["S", 0.1719, 0.9929, 0.9865], ["S", 0.1764, 0.9948, 0.1009], ["W", 0.6738, 0.6595, 0.0441], ["S", 0.3401, 0.3265, 0.9857], ["S", 0.3403, 0.3264, 0.0998], ["W", 0.841, 0.9933, 0.0442], ["S", 0.5077, 0.6586, 0.986], ["S", 0.5065, 0.6593, 0.1009], ["W", 0.6749, 0.1609, 0.0439], ["S", 0.3401, 0.8238, 0.9863], ["S", 0.3431, 0.8283, 0.0984], ["W", 0.8396, 0.4929, 0.0447], ["S", 0.5095, 0.162, 0.9863], ["S", 0.5064, 0.1608, 0.0997], ["W", 0.007, 0.8281, 0.0446], ["S", 0.6752, 0.4942, 0.9867], ["S", 0.6721, 0.4923, 0.1014], ["W", 0.0058, 0.3257, 0.0442], ["S", 0.6751, 0.994, 0.9864], ["S", 0.6732, 0.9931, 0.1006], ["Sr", 0.6691, 0.165, 0.6515], ["Sr", 0.5687, 0.4242, 0.5175], ["Sr", 0.3831, 0.9988, 0.3017], ["N", 0.1479, 0.9861, 0.6718], ["O", 0.3465, 0.6967, 0.2189], ["Sr", 0.5653, 0.7672, 0.5096], ["O", 0.1023, 0.4224, 0.7341], ["O", 0.2998, 0.5424, 0.8677], ["Sr", 0.8229, 0.7148, 0.4401], ["Sr", 0.187, 0.2201, 0.4775], ["O", 0.3452, 0.979, 0.8904], ["O", 0.8387, 0.2115, 0.7242], ["O", 0.8076, 0.918, 0.752], ["Sr", 0.3504, 0.499, 0.5864], ["O", 0.1861, 0.2884, 0.6468], ["Sr", 0.3003, 0.4624, 0.1971], ["Sr", 0.0886, 0.3424, 0.3641], ["O", 0.9976, 0.2936, 0.4592], ["O", 0.4995, 0.4047, 0.6023], ["Sr", 0.7209, 0.4919, 0.3299], ["Sr", 0.3039, 0.6851, 0.7181], ["O", 0.0872, 0.3663, 0.5731], ["Sr", 0.3569, 0.8433, 0.6044], ["O", 0.5282, 0.8898, 0.3138], ["O", 0.2768, 0.2584, 0.3888], ["Sr", 0.0422, 0.4754, 0.6449], ["O", 0.7695, 0.0327, 0.8344], ["O", 0.9195, 0.09, 0.3444], ["O", 0.8844, 0.4692, 0.7182], ["O", 0.522, 0.2457, 0.6919], ["Sr", 0.5826, 0.2713, 0.2118], ["O", 0.5098, 0.0869, 0.5775], ["O", 0.6438, 0.574, 0.7291], ["Sr", 0.5651, 0.6279, 0.8105], ["Sr", 0.6638, 0.7658, 0.6827], ["Sr", 0.705, 0.4825, 0.6516], ["O", 0.9308, 0.3803, 0.8052], ["Sr", 0.2901, 0.1079, 0.8281], ["Sr", 0.3558, 0.6324, 0.3028], ["O", 0.6361, 0.7856, 0.4233], ["Sr", 0.6242, 0.1098, 0.8767], ["O", 0.4292, 0.3557, 0.2145], ["Sr", 0.0816, 0.6706, 0.3776], ["O", 0.1247, 0.1488, 0.5629], ["O", 0.8525, 0.576, 0.8162], ["Sr", 0.9366, 0.7207, 0.7407], ["Si", 0.5011, 0.1055, 0.5183], ["N", 0.8422, 0.5092, 0.2376], ["Sr", 0.9876, 0.1213, 0.2559], ["Sr", 0.4574, 0.5216, 0.4077], ["O", 0.4552, 0.7552, 0.7847], ["Sr", 0.7402, 0.1776, 0.3221], ["O", 0.4171, 0.6161, 0.6638], ["O", 0.5027, 0.1045, 0.8001], ["Sr", 0.1923, 0.8944, 0.4829], ["Sr", 0.7116, 0.8266, 0.3324], ["O", 0.7618, 0.9868, 0.523], ["Sr", 0.6206, 0.3525, 0.7725], ["O", 0.4955, 0.932, 0.6831], ["Sr", 0.8395, 0.2224, 0.5423], ["Sr", 0.3682, 0.3178, 0.298], ["Sr", 0.4755, 0.1964, 0.4084], ["O", 0.1829, 0.3714, 0.2776], ["O", 0.3781, 0.1497, 0.5063], ["Sr", 0.0019, 0.8031, 0.8604], ["Sr", 0.3271, 0.1562, 0.6059], ["Sr", 0.63, 0.9979, 0.7618], ["O", 0.1285, 0.8571, 0.5792], ["Sr", 0.8198, 0.3671, 0.4352], ["O", 0.7899, 0.8863, 0.2485], ["O", 0.7404, 0.3511, 0.8713], ["Sr", 0.1843, 0.5339, 0.4835], ["Sr", 0.9078, 0.9171, 0.5618], ["Sr", 0.3988, 0.3987, 0.7004], ["O", 0.6475, 0.4552, 0.4199], ["Si", 0.9357, 0.3699, 0.7447], ["Sr", 0.3434, 0.0081, 0.7235], ["O", 0.8337, 0.4003, 0.6005], ["O", 0.9105, 0.4255, 0.3532], ["N", 0.1507, 0.9824, 0.265], ["O", 0.5321, 0.5666, 0.322], ["O", 0.2725, 0.9291, 0.3882], ["O", 0.7513, 0.6741, 0.525], ["O", 0.9031, 0.7466, 0.3468], ["O", 0.6601, 0.1234, 0.4028], ["Sr", 0.4694, 0.8781, 0.4051], ["Sr", 0.9243, 0.6201, 0.5538], ["O", 0.5464, 0.2414, 0.3132], ["Sr", 0.0936, 0.004, 0.3659], ["O", 0.6476, 0.2416, 0.5005], ["O", 0.4504, 0.0213, 0.2169], ["Sr", 0.5942, 0.9101, 0.2196], ["Si", 0.8791, 0.4626, 0.8439], ["Si", 0.862, 0.9646, 0.8119], ["O", 0.8027, 0.808, 0.8373], ["O", 0.3801, 0.3453, 0.7904], ["O", 0.7956, 0.1737, 0.2307], ["Sr", 0.828, 0.0448, 0.4369], ["O", 0.0218, 0.9637, 0.4544], ["O", 0.2668, 0.6031, 0.391], ["Sr", 0.012, 0.1023, 0.7077], ["N", 0.042, 0.0661, 0.8124], ["O", 0.3803, 0.4696, 0.4932], ["O", 0.4488, 0.9587, 0.4894], ["O", 0.1406, 0.731, 0.6597], ["O", 0.3304, 0.6828, 0.5471], ["Si", 0.0736, 0.8344, 0.6393], ["Sr", 0.2429, 0.8305, 0.1976], ["O", 0.014, 0.6336, 0.4671], ["N", 0.8929, 0.7483, 0.6412], ["Sr", 0.3023, 0.7686, 0.8428], ["Sr", 0.9161, 0.7731, 0.2554], ["O", 0.9155, 0.1274, 0.6209], ["Si", 0.0759, 0.2284, 0.6013], ["Sr", 0.1571, 0.3349, 0.8153], ["O", 0.168, 0.8399, 0.7923], ["N", 0.0305, 0.5588, 0.881], ["H", 0.2235, 0.0533, 0.2407], ["H", 0.8619, 0.5132, 0.2009], ["H", 0.9056, 0.475, 0.2523], ["H", 0.8398, 0.2587, 0.2116], ["H", 0.3119, 0.5282, 0.9017], ["H", 0.0999, 0.5222, 0.8808], ["H", 0.0032, 0.5542, 0.9167], ["H", 0.3266, 0.9748, 0.9248]]}, "structure_after_r2scan": {"lattice_angstrom": [[10.97, 0.0, 0.0], [-5.485, 9.5, 0.0], [0.0, 0.0, 27.339]], "sites_fractional": [["W", 0.1864, 0.6675, 0.0433], ["S", 0.8523, 0.3314, 0.9869], ["S", 0.8512, 0.3305, 0.1011], ["W", 0.35, 0.9949, 0.0428], ["S", 0.0166, 0.6658, 0.9871], ["S", 0.0184, 0.6649, 0.1017], ["W", 0.1809, 0.1627, 0.0433], ["S", 0.8521, 0.8304, 0.9863], ["S", 0.8517, 0.8307, 0.1017], ["W", 0.3511, 0.4972, 0.043], ["S", 0.0182, 0.1648, 0.9853], ["S", 0.0192, 0.165, 0.1022], ["W", 0.5165, 0.8291, 0.0429], ["S", 0.1831, 0.4971, 0.9863], ["S", 0.1832, 0.4981, 0.0999], ["W", 0.5217, 0.3364, 0.0433], ["S", 0.1824, 0.9969, 0.9861], ["S", 0.1863, 0.9983, 0.1012], ["W", 0.6866, 0.6624, 0.0439], ["S", 0.3505, 0.3298, 0.9858], ["S", 0.3504, 0.3296, 0.1], ["W", 0.857, 0.9997, 0.0437], ["S", 0.52, 0.6634, 0.9862], ["S", 0.5186, 0.6637, 0.1006], ["W", 0.6853, 0.1647, 0.0437], ["S", 0.3516, 0.8285, 0.9853], ["S", 0.3545, 0.832, 0.0996], ["W", 0.8495, 0.498, 0.044], ["S", 0.5192, 0.1665, 0.9868], ["S", 0.5169, 0.165, 0.0998], ["W", 0.018, 0.8319, 0.0443], ["S", 0.687, 0.4993, 0.9856], ["S", 0.6849, 0.4974, 0.1023], ["W", 0.0178, 0.3283, 0.0437], ["S", 0.6867, 0.9975, 0.9865], ["S", 0.6856, 0.9965, 0.1002], ["Sr", 0.6619, 0.172, 0.6512], ["Sr", 0.5712, 0.4266, 0.5185], ["Sr", 0.3797, 0.994, 0.3003], ["N", 0.1437, 0.9798, 0.6736], ["O", 0.3461, 0.6918, 0.2171], ["Sr", 0.5397, 0.7782, 0.5059], ["O", 0.0918, 0.4408, 0.744], ["O", 0.3039, 0.544, 0.8642], ["Sr", 0.8212, 0.708, 0.4421], ["Sr", 0.1847, 0.2135, 0.4781], ["O", 0.3643, 0.9908, 0.8901], ["O", 0.8439, 0.2204, 0.7216], ["O", 0.804, 0.9199, 0.7549], ["Sr", 0.3359, 0.5006, 0.5837], ["O", 0.1716, 0.2898, 0.6485], ["Sr", 0.3002, 0.4576, 0.1972], ["Sr", 0.087, 0.3354, 0.3629], ["O", 0.9929, 0.2843, 0.4583], ["O", 0.4884, 0.4113, 0.6026], ["Sr", 0.7182, 0.4857, 0.3311], ["Sr", 0.2868, 0.6946, 0.7226], ["O", 0.0751, 0.3603, 0.5724], ["Sr", 0.3485, 0.8324, 0.6087], ["O", 0.5269, 0.8855, 0.312], ["O", 0.274, 0.2538, 0.3883], ["Sr", 0.0305, 0.4558, 0.6494], ["O", 0.7747, 0.0449, 0.8357], ["O", 0.9176, 0.0835, 0.3434], ["O", 0.8672, 0.4701, 0.7202], ["O", 0.514, 0.2555, 0.6886], ["Sr", 0.5872, 0.2664, 0.214], ["O", 0.5015, 0.0766, 0.5774], ["O", 0.6314, 0.5804, 0.727], ["Sr", 0.5587, 0.6308, 0.8119], ["Sr", 0.6398, 0.7742, 0.6866], ["Sr", 0.7039, 0.499, 0.6471], ["O", 0.8827, 0.3615, 0.8073], ["Sr", 0.2928, 0.1127, 0.8294], ["Sr", 0.3557, 0.6275, 0.3017], ["O", 0.6314, 0.7805, 0.4232], ["Sr", 0.637, 0.1326, 0.8752], ["O", 0.4306, 0.3501, 0.2129], ["Sr", 0.0786, 0.6646, 0.3745], ["O", 0.121, 0.1464, 0.5644], ["O", 0.8425, 0.5811, 0.8177], ["Sr", 0.9332, 0.7285, 0.7416], ["Si", 0.4966, 0.1014, 0.5183], ["N", 0.8463, 0.497, 0.2411], ["Sr", 0.9854, 0.1117, 0.2552], ["Sr", 0.4568, 0.5179, 0.4077], ["O", 0.4596, 0.7645, 0.783], ["Sr", 0.7396, 0.1722, 0.3219], ["O", 0.3928, 0.6278, 0.6609], ["O", 0.5126, 0.1247, 0.7993], ["Sr", 0.1929, 0.8862, 0.4815], ["Sr", 0.7108, 0.8201, 0.3321], ["O", 0.7546, 0.9741, 0.5218], ["Sr", 0.619, 0.3678, 0.7682], ["O", 0.4888, 0.9408, 0.6866], ["Sr", 0.8285, 0.2091, 0.5425], ["Sr", 0.3682, 0.3138, 0.2976], ["Sr", 0.472, 0.19, 0.4095], ["O", 0.1837, 0.3669, 0.2757], ["O", 0.373, 0.1446, 0.507], ["Sr", 0.9972, 0.8092, 0.8601], ["Sr", 0.3263, 0.1583, 0.6053], ["Sr", 0.634, 0.01, 0.7633], ["O", 0.1211, 0.8554, 0.5801], ["Sr", 0.8162, 0.3601, 0.4348], ["O", 0.7873, 0.8781, 0.2481], ["O", 0.7447, 0.3754, 0.8842], ["Sr", 0.179, 0.5247, 0.4782], ["Sr", 0.9045, 0.9056, 0.5598], ["Sr", 0.391, 0.4075, 0.6978], ["O", 0.6439, 0.4497, 0.4202], ["Si", 0.9205, 0.3738, 0.748], ["Sr", 0.3478, 0.0267, 0.7261], ["O", 0.8259, 0.3962, 0.6029], ["O", 0.9076, 0.4182, 0.353], ["N", 0.1459, 0.9703, 0.2627], ["O", 0.5293, 0.5603, 0.3216], ["O", 0.2712, 0.9257, 0.3871], ["O", 0.7783, 0.6574, 0.5289], ["O", 0.8992, 0.7403, 0.3468], ["O", 0.6582, 0.1184, 0.4021], ["Sr", 0.4673, 0.8745, 0.4011], ["Sr", 0.955, 0.6068, 0.5507], ["O", 0.5442, 0.2356, 0.3114], ["Sr", 0.0906, 0.9974, 0.3662], ["O", 0.6437, 0.2388, 0.5015], ["O", 0.4483, 0.016, 0.2149], ["Sr", 0.5936, 0.906, 0.2202], ["Si", 0.8678, 0.469, 0.8471], ["Si", 0.8582, 0.9656, 0.8148], ["O", 0.7921, 0.8102, 0.8415], ["O", 0.369, 0.3415, 0.7876], ["O", 0.794, 0.1662, 0.2297], ["Sr", 0.8259, 0.0376, 0.4359], ["O", 0.0204, 0.9581, 0.4551], ["O", 0.2658, 0.5978, 0.3888], ["Sr", 0.999, 0.0918, 0.7052], ["N", 0.0391, 0.0572, 0.8167], ["O", 0.3805, 0.4752, 0.4937], ["O", 0.4508, 0.9585, 0.4871], ["O", 0.1168, 0.7143, 0.6577], ["O", 0.301, 0.6808, 0.5442], ["Si", 0.0687, 0.831, 0.6391], ["Sr", 0.2404, 0.8262, 0.197], ["O", 0.0149, 0.6265, 0.4623], ["N", 0.8927, 0.7761, 0.6473], ["Sr", 0.3096, 0.776, 0.8438], ["Sr", 0.9117, 0.7617, 0.2551], ["O", 0.906, 0.1212, 0.6206], ["Si", 0.0666, 0.2244, 0.6012], ["Sr", 0.1494, 0.3278, 0.8154], ["O", 0.1761, 0.8427, 0.7915], ["N", 0.0345, 0.5633, 0.8769], ["H", 0.2197, 0.0455, 0.2395], ["H", 0.8796, 0.5005, 0.2058], ["H", 0.9076, 0.469, 0.2611], ["H", 0.8455, 0.2634, 0.2196], ["H", 0.3088, 0.5275, 0.8986], ["H", 0.1031, 0.5277, 0.87], ["H", 0.0201, 0.55, 0.9137], ["H", 0.3423, 0.9852, 0.9243]]}, "definitions": "The barrier for holes is the channel's valence edge less the insulator's, and that for electrons is the insulator's conduction edge less the channel's. By our own rule, the glass's valence edge passes over one filled level for every 20 anions, which in oxides usually puts it 0.2 to 0.7 eV under the highest, and with nitrogen can put it further. Its conduction edge passes over up to as many empty levels that are spread over fewer than ten atoms.", "notes_on_the_results": {"why_null": "Most of this design's stacks have no gap, so charge can cross their interfaces and pin the line-up. The mean barriers are left null, as are those of each stack with no gap."}, "run_times": ["r²SCAN and HSE06 on the channel in our DFT code, 2 runs (3 to 12 atoms): 22 to 28 s each on 16 vCPUs (AMD EPYC, Intel Xeon).", "melt, quench and vibrations of the glass with PET-MAD, 6 runs (102 atoms): 2,215 to 2,663 s each on 4 vCPUs (AMD EPYC).", "r²SCAN relaxation of the glass in our DFT code, 5 runs (102 atoms): 178 to 888 s each on 16 vCPUs (AMD EPYC, Intel Xeon).", "levels of the glass in our DFT code, once with HSE06 and twice with dielectric-dependent PBE0, 5 runs (102 atoms): 378 to 586 s each on 16 vCPUs (AMD EPYC, Intel Xeon).", "r²SCAN relaxation of the glass in our DFT code, with no result: 641 s on 16 vCPUs (AMD EPYC).", "melt and quench of the film with PET-MAD, 16 runs (125 atoms): 1,751 to 2,594 s each on 4 vCPUs (AMD EPYC).", "relaxation of the sheet on the film with PET-MAD and D3, 16 runs (161 atoms): 197 to 983 s each on 4 vCPUs (AMD EPYC, Intel Xeon).", "r²SCAN+rVV10 relaxation of the stack in our DFT code, 16 runs (161 atoms): 87 to 239 s each on 16 vCPUs (AMD EPYC, Intel Xeon)."]}